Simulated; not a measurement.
{"material": "amorphous Zr₀.₇B₀.₃O₁.₃₅N₀.₃₄ on 4H-SiC", "family": "amorphous insulators on GaN and silicon carbide", "design": {"channel": "4H-SiC", "host": "Zr", "guest": "B", "share": 0.3, "nitrogen": 0.2}, "what": "one periodic stack of amorphous Zr₀.₇B₀.₃O₁.₃₅N₀.₃₄ and 4H-SiC(0001), with two interfaces", "formula": "Zr28B12C120H24N16O62Si120", "method": "Quenched from the melt with the learned potential PET-MAD, and partly relaxed in r²SCAN with the channel's inner planes held. The barriers use this stack's line-up, HSE06 edges for the channel, and dielectric-dependent PBE0 edges for the vibrating glass. The channel is two mirrored halves, whose backs are capped with hydrogen and face each other across a gap.", "check_against_measurements": {"summary": "Barriers for holes were compared with 18 photoemission values from three groups, mostly of simple oxides on GaN. A change of insulator within one group's values was 0.63 eV off, against 1.03 eV for predicting no change, but among the metal oxides alone it was hardly better than predicting no change. Barriers for electrons failed the same check (1.6 eV off, no better than no change), and oxynitrides, the interface's own dipole and the other properties are unchecked.", "properties": {"barrier for holes": {"bar": "missed, with an error in a change of 0.63 eV, where 0.5 was allowed and predicting no change gives 1.03", "least_change_taken_as_resolved": "0.65 eV"}}, "failed": {"barrier for electrons": "an error in a change of 1.63 eV, against a bar of 0.50 and 1.60 for predicting no change"}}, "known_limit": "Against 12 measured cases on GaN and SiC, ten of this method's conduction edges were within about 0.8 eV, as often high as low. MgO's was about 3 eV too low, and that of an oxide of Al and Ti 1.5 eV too high. So a change in the barrier for electrons between insulators was no better than predicting none.", "caveats": ["By our own rule, a cell is partly crystallised if its cations' strongest Bragg peak is over half a perfect crystal's. Glassy ones have 0.15 to 0.4 of it, and some lie between.", "The hybrid's gaps of these glasses can miss those of real films by about 2 eV either way. Silica's is 9.9 eV against a measured 8.9 (Afanas'ev and Stesmans, 2000), and MgO's barriers on GaN are 2.3 eV for holes and 0.1 for electrons, against a measured 1.2 and 2.8 (Supardan and colleagues, 2019)."], "quench_ps": 13.8, "partly_crystallised": false, "strongest_bragg_peak_of_the_cations": 0.205, "barriers_ev": {"electrons": 0.511, "holes": 1.006}, "r2scan_gap_at_one_k_point_ev": 2.66, "largest_force_left_ev_angstrom": 0.14, "structure_from_learned_potential": {"lattice_angstrom": [[9.228, 5.328, 0.0], [-9.228, 5.328, 0.0], [0.0, 0.0, 44.997]], "sites_fractional": [["Si", 0.0015, 0.5029, 0.6098], ["Si", 0.1642, 0.8331, 0.6095], ["Si", 0.0014, 0.005, 0.6077], ["Si", 0.1649, 0.3346, 0.6093], ["Si", 0.3345, 0.6688, 0.609], ["Si", 0.3319, 0.1676, 0.6088], ["Si", 0.4979, 0.503, 0.6101], ["Si", 0.6685, 0.835, 0.6078], ["Si", 0.5041, 0.0045, 0.6084], ["Si", 0.6615, 0.3364, 0.6096], ["Si", 0.8301, 0.665, 0.607], ["Si", 0.8278, 0.1694, 0.6076], ["C", 0.1668, 0.6686, 0.5955], ["C", 0.3327, 0.9995, 0.5958], ["C", 0.1667, 0.1693, 0.5949], ["C", 0.3316, 0.5004, 0.5955], ["C", 0.5019, 0.8358, 0.5951], ["C", 0.4968, 0.3364, 0.5952], ["C", 0.6645, 0.6668, 0.5946], ["C", 0.8338, 0.004, 0.5949], ["C", 0.6657, 0.1722, 0.594], ["C", 0.8328, 0.4997, 0.5955], ["C", 0.9981, 0.8351, 0.595], ["C", 0.9983, 0.3345, 0.5956], ["Si", 0.1667, 0.6671, 0.5533], ["Si", 0.3332, 0.9996, 0.5534], ["Si", 0.167, 0.1674, 0.5529], ["Si", 0.3331, 0.4996, 0.5533], ["Si", 0.5002, 0.8336, 0.553], ["Si", 0.4993, 0.334, 0.5533], ["Si", 0.6657, 0.6662, 0.5527], ["Si", 0.8333, 0.0007, 0.5527], ["Si", 0.6665, 0.168, 0.5526], ["Si", 0.8332, 0.4994, 0.5532], ["Si", 0.9998, 0.8337, 0.5529], ["Si", 0.9997, 0.3338, 0.5532], ["C", 0.1667, 0.5, 0.5392], ["C", 0.3333, 0.8333, 0.5392], ["C", 0.1667, 1.0, 0.5392], ["C", 0.3333, 0.3333, 0.5392], ["C", 0.5, 0.6667, 0.5392], ["C", 0.5, 0.1667, 0.5392], ["C", 0.6667, 0.5, 0.5392], ["C", 0.8333, 0.8333, 0.5392], ["C", 0.6667, 1.0, 0.5392], ["C", 0.8333, 0.3333, 0.5392], ["C", 0.0, 0.6667, 0.5392], ["C", 0.0, 0.1667, 0.5392], ["Si", 0.1667, 0.5, 0.4971], ["Si", 0.3333, 0.8333, 0.4971], ["Si", 0.1667, 1.0, 0.4971], ["Si", 0.3333, 0.3333, 0.4971], ["Si", 0.5, 0.6667, 0.4971], ["Si", 0.5, 0.1667, 0.4971], ["Si", 0.6667, 0.5, 0.4971], ["Si", 0.8333, 0.8333, 0.4971], ["Si", 0.6667, 1.0, 0.4971], ["Si", 0.8333, 0.3333, 0.4971], ["Si", 0.0, 0.6667, 0.4971], ["Si", 0.0, 0.1667, 0.4971], ["C", 0.1667, 0.6667, 0.4831], ["C", 0.3333, 0.0, 0.4831], ["C", 0.1667, 0.1667, 0.4831], ["C", 0.3333, 0.5, 0.4831], ["C", 0.5, 0.8333, 0.4831], ["C", 0.5, 0.3333, 0.4831], ["C", 0.6667, 0.6667, 0.4831], ["C", 0.8333, 0.0, 0.4831], ["C", 0.6667, 0.1667, 0.4831], ["C", 0.8333, 0.5, 0.4831], ["C", 0.0, 0.8333, 0.4831], ["C", 0.0, 0.3333, 0.4831], ["Si", 0.1667, 0.6667, 0.4411], ["Si", 0.3333, 0.0, 0.4411], ["Si", 0.1667, 0.1667, 0.4411], ["Si", 0.3333, 0.5, 0.4411], ["Si", 0.5, 0.8333, 0.4411], ["Si", 0.5, 0.3333, 0.4411], ["Si", 0.6667, 0.6667, 0.4411], ["Si", 0.8333, 0.0, 0.4411], ["Si", 0.6667, 0.1667, 0.4411], ["Si", 0.8333, 0.5, 0.4411], ["Si", 0.0, 0.8333, 0.4411], ["Si", 0.0, 0.3333, 0.4411], ["C", 1.0, 0.5, 0.4273], ["C", 0.1667, 0.8333, 0.4273], ["C", 0.0, 0.0, 0.4273], ["C", 0.1667, 0.3333, 0.4273], ["C", 0.3333, 0.6667, 0.4273], ["C", 0.3333, 0.1667, 0.4273], ["C", 0.5, 0.5, 0.4273], ["C", 0.6667, 0.8333, 0.4273], ["C", 0.5, 1.0, 0.4273], ["C", 0.6667, 0.3333, 0.4273], ["C", 0.8333, 0.6667, 0.4273], ["C", 0.8333, 0.1667, 0.4273], ["Si", 1.0, 0.5, 0.3852], ["Si", 0.1667, 0.8333, 0.3852], ["Si", 0.0, 0.0, 0.3852], ["Si", 0.1667, 0.3333, 0.3852], ["Si", 0.3333, 0.6667, 0.3852], ["Si", 0.3333, 0.1667, 0.3852], ["Si", 0.5, 0.5, 0.3852], ["Si", 0.6667, 0.8333, 0.3852], ["Si", 0.5, 1.0, 0.3852], ["Si", 0.6667, 0.3333, 0.3852], ["Si", 0.8333, 0.6667, 0.3852], ["Si", 0.8333, 0.1667, 0.3852], ["C", 0.1667, 0.6667, 0.3712], ["C", 0.3333, 0.0, 0.3712], ["C", 0.1667, 0.1667, 0.3712], ["C", 0.3333, 0.5, 0.3712], ["C", 0.5, 0.8333, 0.3712], ["C", 0.5, 0.3333, 0.3712], ["C", 0.6667, 0.6667, 0.3712], ["C", 0.8333, 0.0, 0.3712], ["C", 0.6667, 0.1667, 0.3712], ["C", 0.8333, 0.5, 0.3712], ["C", 0.0, 0.8333, 0.3712], ["C", 0.0, 0.3333, 0.3712], ["H", 0.1667, 0.6667, 0.3474], ["H", 0.3333, 0.0, 0.3474], ["H", 0.1667, 0.1667, 0.3474], ["H", 0.3333, 0.5, 0.3474], ["H", 0.5, 0.8333, 0.3474], ["H", 0.5, 0.3333, 0.3474], ["H", 0.6667, 0.6667, 0.3474], ["H", 0.8333, 0.0, 0.3474], ["H", 0.6667, 0.1667, 0.3474], ["H", 0.8333, 0.5, 0.3474], ["H", 0.0, 0.8333, 0.3474], ["H", 0.0, 0.3333, 0.3474], ["Si", 0.0017, 0.5055, 0.998], ["Si", 0.1629, 0.8303, 0.9997], ["Si", 0.996, 0.0035, 0.0015], ["Si", 0.1651, 0.333, 0.9991], ["Si", 0.334, 0.6642, 0.9998], ["Si", 0.3278, 0.1657, 0.9994], ["Si", 0.5001, 0.5016, 0.0005], ["Si", 0.6674, 0.8351, 0.0013], ["Si", 0.4953, 0.0015, 0.9989], ["Si", 0.6684, 0.3392, 0.0007], ["Si", 0.8308, 0.6686, 0.0007], ["Si", 0.826, 0.1664, 0.9979], ["C", 0.168, 0.6669, 0.0138], ["C", 0.3291, 0.9992, 0.0131], ["C", 0.1643, 0.1683, 0.0143], ["C", 0.3313, 0.498, 0.0139], ["C", 0.4986, 0.8349, 0.0129], ["C", 0.498, 0.3331, 0.0131], ["C", 0.6651, 0.6681, 0.0149], ["C", 0.8301, 0.0032, 0.0144], ["C", 0.6629, 0.1683, 0.0134], ["C", 0.8352, 0.5034, 0.0139], ["C", 0.9987, 0.8358, 0.0135], ["C", 0.9968, 0.334, 0.0116], ["Si", 0.1669, 0.6664, 0.0557], ["Si", 0.3326, 0.9998, 0.0556], ["Si", 0.1664, 0.1673, 0.0561], ["Si", 0.3326, 0.4994, 0.0559], ["Si", 0.4995, 0.8337, 0.0556], ["Si", 0.4996, 0.3331, 0.0557], ["Si", 0.6664, 0.6669, 0.0564], ["Si", 0.8328, 0.001, 0.0562], ["Si", 0.6662, 0.1669, 0.0556], ["Si", 0.8341, 0.5004, 0.0559], ["Si", 1.0, 0.8338, 0.0559], ["Si", 0.9993, 0.3335, 0.0549], ["C", 0.1667, 0.5, 0.0698], ["C", 0.3333, 0.8333, 0.0698], ["C", 0.1667, 1.0, 0.0698], ["C", 0.3333, 0.3333, 0.0698], ["C", 0.5, 0.6667, 0.0698], ["C", 0.5, 0.1667, 0.0698], ["C", 0.6667, 0.5, 0.0698], ["C", 0.8333, 0.8333, 0.0698], ["C", 0.6667, 1.0, 0.0698], ["C", 0.8333, 0.3333, 0.0698], ["C", 0.0, 0.6667, 0.0698], ["C", 0.0, 0.1667, 0.0698], ["Si", 0.1667, 0.5, 0.1119], ["Si", 0.3333, 0.8333, 0.1119], ["Si", 0.1667, 1.0, 0.1119], ["Si", 0.3333, 0.3333, 0.1119], ["Si", 0.5, 0.6667, 0.1119], ["Si", 0.5, 0.1667, 0.1119], ["Si", 0.6667, 0.5, 0.1119], ["Si", 0.8333, 0.8333, 0.1119], ["Si", 0.6667, 1.0, 0.1119], ["Si", 0.8333, 0.3333, 0.1119], ["Si", 0.0, 0.6667, 0.1119], ["Si", 0.0, 0.1667, 0.1119], ["C", 0.1667, 0.6667, 0.1259], ["C", 0.3333, 0.0, 0.1259], ["C", 0.1667, 0.1667, 0.1259], ["C", 0.3333, 0.5, 0.1259], ["C", 0.5, 0.8333, 0.1259], ["C", 0.5, 0.3333, 0.1259], ["C", 0.6667, 0.6667, 0.1259], ["C", 0.8333, 0.0, 0.1259], ["C", 0.6667, 0.1667, 0.1259], ["C", 0.8333, 0.5, 0.1259], ["C", 0.0, 0.8333, 0.1259], ["C", 0.0, 0.3333, 0.1259], ["Si", 0.1667, 0.6667, 0.1679], ["Si", 0.3333, 0.0, 0.1679], ["Si", 0.1667, 0.1667, 0.1679], ["Si", 0.3333, 0.5, 0.1679], ["Si", 0.5, 0.8333, 0.1679], ["Si", 0.5, 0.3333, 0.1679], ["Si", 0.6667, 0.6667, 0.1679], ["Si", 0.8333, 0.0, 0.1679], ["Si", 0.6667, 0.1667, 0.1679], ["Si", 0.8333, 0.5, 0.1679], ["Si", 0.0, 0.8333, 0.1679], ["Si", 0.0, 0.3333, 0.1679], ["C", 1.0, 0.5, 0.1817], ["C", 0.1667, 0.8333, 0.1817], ["C", 0.0, 0.0, 0.1817], ["C", 0.1667, 0.3333, 0.1817], ["C", 0.3333, 0.6667, 0.1817], ["C", 0.3333, 0.1667, 0.1817], ["C", 0.5, 0.5, 0.1817], ["C", 0.6667, 0.8333, 0.1817], ["C", 0.5, 1.0, 0.1817], ["C", 0.6667, 0.3333, 0.1817], ["C", 0.8333, 0.6667, 0.1817], ["C", 0.8333, 0.1667, 0.1817], ["Si", 1.0, 0.5, 0.2238], ["Si", 0.1667, 0.8333, 0.2238], ["Si", 0.0, 0.0, 0.2238], ["Si", 0.1667, 0.3333, 0.2238], ["Si", 0.3333, 0.6667, 0.2238], ["Si", 0.3333, 0.1667, 0.2238], ["Si", 0.5, 0.5, 0.2238], ["Si", 0.6667, 0.8333, 0.2238], ["Si", 0.5, 1.0, 0.2238], ["Si", 0.6667, 0.3333, 0.2238], ["Si", 0.8333, 0.6667, 0.2238], ["Si", 0.8333, 0.1667, 0.2238], ["C", 0.1667, 0.6667, 0.2378], ["C", 0.3333, 0.0, 0.2378], ["C", 0.1667, 0.1667, 0.2378], ["C", 0.3333, 0.5, 0.2378], ["C", 0.5, 0.8333, 0.2378], ["C", 0.5, 0.3333, 0.2378], ["C", 0.6667, 0.6667, 0.2378], ["C", 0.8333, 0.0, 0.2378], ["C", 0.6667, 0.1667, 0.2378], ["C", 0.8333, 0.5, 0.2378], ["C", 0.0, 0.8333, 0.2378], ["C", 0.0, 0.3333, 0.2378], ["H", 0.1667, 0.6667, 0.2616], ["H", 0.3333, 0.0, 0.2616], ["H", 0.1667, 0.1667, 0.2616], ["H", 0.3333, 0.5, 0.2616], ["H", 0.5, 0.8333, 0.2616], ["H", 0.5, 0.3333, 0.2616], ["H", 0.6667, 0.6667, 0.2616], ["H", 0.8333, 0.0, 0.2616], ["H", 0.6667, 0.1667, 0.2616], ["H", 0.8333, 0.5, 0.2616], ["H", 0.0, 0.8333, 0.2616], ["H", 0.0, 0.3333, 0.2616], ["O", 0.6234, 0.5853, 0.9106], ["B", 0.6739, 0.1069, 0.6597], ["Zr", 0.4523, 0.131, 0.6736], ["B", 0.1235, 0.6837, 0.9483], ["N", 0.4762, 0.5785, 0.7901], ["O", 0.5593, 0.3049, 0.699], ["O", 0.9044, 0.4482, 0.746], ["O", 0.1696, 0.6654, 0.8528], ["O", 0.0123, 0.5074, 0.6461], ["O", 0.4593, 0.9488, 0.8754], ["Zr", 0.6517, 0.5087, 0.6791], ["Zr", 0.5121, 0.6621, 0.9364], ["Zr", 0.2227, 0.3106, 0.8241], ["O", 0.3068, 0.1603, 0.9634], ["N", 0.905, 0.9792, 0.7422], ["O", 0.9862, 0.0172, 0.965], ["O", 0.2168, 0.6089, 0.7798], ["O", 0.1173, 0.0888, 0.7986], ["O", 0.6846, 0.8343, 0.6441], ["B", 0.7984, 0.4278, 0.8335], ["N", 0.6187, 0.0003, 0.8004], ["O", 0.9918, 0.7113, 0.7747], ["O", 0.9186, 0.481, 0.8133], ["O", 0.3234, 0.0015, 0.7059], ["O", 0.8214, 0.6634, 0.9647], ["Zr", 0.4593, 0.3912, 0.8914], ["O", 0.3384, 0.0911, 0.8373], ["O", 0.0102, 0.2115, 0.9126], ["N", 0.3575, 0.2461, 0.7651], ["N", 0.0231, 0.5336, 0.9595], ["N", 0.5354, 0.0284, 0.6458], ["B", 0.1791, 0.4739, 0.7765], ["O", 0.1408, 0.8269, 0.6458], ["O", 0.5131, 0.5154, 0.9642], ["O", 0.062, 0.4628, 0.8877], ["Zr", 0.7116, 0.9614, 0.7297], ["O", 0.7017, 0.1277, 0.7516], ["N", 0.4203, 0.4189, 0.8491], ["Zr", 0.5867, 0.5951, 0.8282], ["O", 0.8251, 0.6613, 0.644], ["O", 0.7379, 0.1721, 0.897], ["N", 0.7927, 0.3368, 0.8565], ["O", 0.7048, 0.4747, 0.8224], ["O", 0.3461, 0.5042, 0.9116], ["O", 0.5431, 0.8128, 0.7508], ["Zr", 0.1489, 0.4761, 0.9294], ["B", 0.6013, 0.0784, 0.7766], ["B", 0.7158, 0.2872, 0.8835], ["O", 0.5796, 0.8238, 0.6913], ["O", 0.9708, 0.9474, 0.9125], ["B", 0.1987, 0.9293, 0.7204], ["O", 0.8097, 0.7285, 0.6982], ["O", 0.8207, 0.9867, 0.6854], ["O", 0.1425, 0.1844, 0.707], ["O", 0.8194, 0.9505, 0.7981], ["O", 0.1512, 0.3236, 0.6458], ["O", 0.6451, 0.8619, 0.9088], ["Zr", 0.976, 0.8289, 0.6679], ["O", 0.3285, 0.1602, 0.6451], ["Zr", 0.2692, 0.9064, 0.8606], ["N", 0.5042, 0.5268, 0.7081], ["Zr", 0.9504, 0.2443, 0.868], ["Zr", 0.806, 0.5041, 0.7766], ["N", 0.6384, 0.3353, 0.9027], ["Zr", 0.5069, 0.4795, 0.752], ["O", 0.1608, 0.9621, 0.7476], ["N", 0.6205, 0.3562, 0.7548], ["O", 0.3102, 0.8492, 0.8057], ["O", 0.0058, 0.0101, 0.6451], ["O", 0.1529, 0.8095, 0.9632], ["N", 0.1503, 0.3407, 0.7744], ["Zr", 0.735, 0.3042, 0.7212], ["B", 0.7466, 0.0081, 0.8126], ["O", 0.6796, 0.352, 0.9633], ["Zr", 0.8243, 0.0024, 0.9349], ["B", 0.4853, 0.2305, 0.7635], ["Zr", 0.159, 0.153, 0.9342], ["O", 0.3445, 0.6664, 0.6446], ["O", 0.4928, 0.0136, 0.9622], ["Zr", 0.914, 0.7976, 0.7401], ["O", 0.5107, 0.7475, 0.8366], ["N", 0.8001, 0.1521, 0.9592], ["B", 0.6956, 0.881, 0.6723], ["O", 0.1916, 0.6846, 0.9229], ["O", 0.6433, 0.3392, 0.6456], ["Zr", 0.4579, 0.7701, 0.7918], ["N", 0.4817, 0.1028, 0.774], ["O", 0.9237, 0.7002, 0.9056], ["N", 0.1235, 0.4151, 0.8404], ["O", 0.2959, 0.2059, 0.9022], ["Zr", 0.944, 0.9508, 0.8318], ["O", 0.6652, 0.1276, 0.6901], ["O", 0.2336, 0.587, 0.7033], ["Zr", 0.4076, 0.6153, 0.6828], ["Zr", 0.7706, 0.5429, 0.9289], ["Zr", 0.6124, 0.9065, 0.8662], ["Zr", 0.1004, 0.6857, 0.809], ["Zr", 0.0314, 0.5162, 0.6896], ["O", 0.7732, 0.7689, 0.8467], ["Zr", 0.0167, 0.1855, 0.6765], ["O", 0.8311, 0.4929, 0.6943], ["O", 0.9499, 0.3091, 0.6981], ["O", 0.0774, 0.8098, 0.707], ["Zr", 0.2848, 0.034, 0.7962], ["O", 0.0833, 0.8506, 0.8277], ["O", 0.3462, 0.6499, 0.9632], ["B", 0.0097, 0.8468, 0.9038], ["O", 0.6753, 0.8348, 0.9642], ["O", 0.1454, 0.9057, 0.8919], ["N", 0.7967, 0.0533, 0.8436], ["O", 0.0761, 0.1519, 0.8523], ["B", 0.1266, 0.523, 0.8602], ["O", 0.7305, 0.6362, 0.7596], ["O", 0.1676, 0.3294, 0.9617], ["Zr", 0.6381, 0.1778, 0.9381], ["O", 0.5072, 0.5193, 0.6469], ["O", 0.8091, 0.1607, 0.6451], ["Zr", 0.1303, 0.1574, 0.7525]]}, "structure_after_r2scan": {"lattice_angstrom": [[9.228, 5.328, 0.0], [-9.228, 5.328, 0.0], [0.0, 0.0, 44.997]], "sites_fractional": [["Si", 0.0028, 0.5016, 0.6093], ["Si", 0.1665, 0.8328, 0.6092], ["Si", 0.003, 0.0028, 0.6078], ["Si", 0.1673, 0.3331, 0.6099], ["Si", 0.3367, 0.667, 0.6102], ["Si", 0.3354, 0.1667, 0.6096], ["Si", 0.5017, 0.5016, 0.6108], ["Si", 0.6701, 0.8345, 0.6087], ["Si", 0.5064, 0.0027, 0.6083], ["Si", 0.6658, 0.3361, 0.6097], ["Si", 0.834, 0.6655, 0.6076], ["Si", 0.8313, 0.1673, 0.6074], ["C", 0.1695, 0.6677, 0.5957], ["C", 0.3351, 0.9992, 0.5957], ["C", 0.1693, 0.1681, 0.5953], ["C", 0.3344, 0.4993, 0.5962], ["C", 0.503, 0.8335, 0.5954], ["C", 0.4999, 0.3353, 0.5956], ["C", 0.6674, 0.6669, 0.5954], ["C", 0.8352, 0.0016, 0.5949], ["C", 0.6689, 0.1715, 0.5941], ["C", 0.8351, 0.5, 0.5953], ["C", 0.0004, 0.8344, 0.5947], ["C", 0.0008, 0.3335, 0.5956], ["Si", 0.1674, 0.667, 0.5535], ["Si", 0.3336, 0.9996, 0.5535], ["Si", 0.1675, 0.1672, 0.5532], ["Si", 0.3336, 0.4994, 0.5537], ["Si", 0.5003, 0.833, 0.5533], ["Si", 0.4997, 0.3338, 0.5535], ["Si", 0.6661, 0.6662, 0.5532], ["Si", 0.8334, 0.0001, 0.5528], ["Si", 0.667, 0.1681, 0.5527], ["Si", 0.8334, 0.4995, 0.5532], ["Si", 0.0, 0.8335, 0.5529], ["Si", 0.0001, 0.3335, 0.5533], ["C", 0.1667, 0.5, 0.5392], ["C", 0.3333, 0.8333, 0.5392], ["C", 0.1667, 1.0, 0.5392], ["C", 0.3333, 0.3333, 0.5392], ["C", 0.5, 0.6667, 0.5392], ["C", 0.5, 0.1667, 0.5392], ["C", 0.6667, 0.5, 0.5392], ["C", 0.8333, 0.8333, 0.5392], ["C", 0.6667, 1.0, 0.5392], ["C", 0.8333, 0.3333, 0.5392], ["C", 0.0, 0.6667, 0.5392], ["C", 0.0, 0.1667, 0.5392], ["Si", 0.1667, 0.5, 0.4971], ["Si", 0.3333, 0.8333, 0.4971], ["Si", 0.1667, 1.0, 0.4971], ["Si", 0.3333, 0.3333, 0.4971], ["Si", 0.5, 0.6667, 0.4971], ["Si", 0.5, 0.1667, 0.4971], ["Si", 0.6667, 0.5, 0.4971], ["Si", 0.8333, 0.8333, 0.4971], ["Si", 0.6667, 1.0, 0.4971], ["Si", 0.8333, 0.3333, 0.4971], ["Si", 0.0, 0.6667, 0.4971], ["Si", 0.0, 0.1667, 0.4971], ["C", 0.1667, 0.6667, 0.4831], ["C", 0.3333, 0.0, 0.4831], ["C", 0.1667, 0.1667, 0.4831], ["C", 0.3333, 0.5, 0.4831], ["C", 0.5, 0.8333, 0.4831], ["C", 0.5, 0.3333, 0.4831], ["C", 0.6667, 0.6667, 0.4831], ["C", 0.8333, 0.0, 0.4831], ["C", 0.6667, 0.1667, 0.4831], ["C", 0.8333, 0.5, 0.4831], ["C", 0.0, 0.8333, 0.4831], ["C", 0.0, 0.3333, 0.4831], ["Si", 0.1667, 0.6667, 0.4411], ["Si", 0.3333, 0.0, 0.4411], ["Si", 0.1667, 0.1667, 0.4411], ["Si", 0.3333, 0.5, 0.4411], ["Si", 0.5, 0.8333, 0.4411], ["Si", 0.5, 0.3333, 0.4411], ["Si", 0.6667, 0.6667, 0.4411], ["Si", 0.8333, 0.0, 0.4411], ["Si", 0.6667, 0.1667, 0.4411], ["Si", 0.8333, 0.5, 0.4411], ["Si", 0.0, 0.8333, 0.4411], ["Si", 0.0, 0.3333, 0.4411], ["C", 1.0, 0.5, 0.4273], ["C", 0.1667, 0.8333, 0.4273], ["C", 0.0, 0.0, 0.4273], ["C", 0.1667, 0.3333, 0.4273], ["C", 0.3333, 0.6667, 0.4273], ["C", 0.3333, 0.1667, 0.4273], ["C", 0.5, 0.5, 0.4273], ["C", 0.6667, 0.8333, 0.4273], ["C", 0.5, 1.0, 0.4273], ["C", 0.6667, 0.3333, 0.4273], ["C", 0.8333, 0.6667, 0.4273], ["C", 0.8333, 0.1667, 0.4273], ["Si", 1.0, 0.5, 0.3852], ["Si", 0.1667, 0.8333, 0.3852], ["Si", 0.0, 0.0, 0.3852], ["Si", 0.1667, 0.3333, 0.3852], ["Si", 0.3333, 0.6667, 0.3852], ["Si", 0.3333, 0.1667, 0.3852], ["Si", 0.5, 0.5, 0.3852], ["Si", 0.6667, 0.8333, 0.3852], ["Si", 0.5, 1.0, 0.3852], ["Si", 0.6667, 0.3333, 0.3852], ["Si", 0.8333, 0.6667, 0.3852], ["Si", 0.8333, 0.1667, 0.3852], ["C", 0.1667, 0.6667, 0.3712], ["C", 0.3333, 0.0, 0.3712], ["C", 0.1667, 0.1667, 0.3712], ["C", 0.3333, 0.5, 0.3712], ["C", 0.5, 0.8333, 0.3712], ["C", 0.5, 0.3333, 0.3712], ["C", 0.6667, 0.6667, 0.3712], ["C", 0.8333, 0.0, 0.3712], ["C", 0.6667, 0.1667, 0.3712], ["C", 0.8333, 0.5, 0.3712], ["C", 0.0, 0.8333, 0.3712], ["C", 0.0, 0.3333, 0.3712], ["H", 0.1667, 0.6667, 0.3474], ["H", 0.3333, 0.0, 0.3474], ["H", 0.1667, 0.1667, 0.3474], ["H", 0.3333, 0.5, 0.3474], ["H", 0.5, 0.8333, 0.3474], ["H", 0.5, 0.3333, 0.3474], ["H", 0.6667, 0.6667, 0.3474], ["H", 0.8333, 0.0, 0.3474], ["H", 0.6667, 0.1667, 0.3474], ["H", 0.8333, 0.5, 0.3474], ["H", 0.0, 0.8333, 0.3474], ["H", 0.0, 0.3333, 0.3474], ["Si", 0.001, 0.5037, 0.9975], ["Si", 0.1632, 0.829, 0.9997], ["Si", 0.9962, 0.002, 0.0015], ["Si", 0.165, 0.3312, 0.9989], ["Si", 0.3363, 0.662, 0.9988], ["Si", 0.3282, 0.1639, 0.0004], ["Si", 0.4998, 0.4976, 0.0015], ["Si", 0.6676, 0.8325, 0.0009], ["Si", 0.4937, 0.9973, 0.9998], ["Si", 0.6675, 0.3351, 0.001], ["Si", 0.8293, 0.6651, 0.0005], ["Si", 0.8262, 0.1621, 0.9981], ["C", 0.1691, 0.6652, 0.0131], ["C", 0.3283, 0.9968, 0.0137], ["C", 0.1642, 0.1669, 0.0145], ["C", 0.331, 0.496, 0.014], ["C", 0.4989, 0.832, 0.0129], ["C", 0.4984, 0.3302, 0.014], ["C", 0.6651, 0.666, 0.015], ["C", 0.83, 0.9999, 0.0146], ["C", 0.6629, 0.1651, 0.0137], ["C", 0.8347, 0.5009, 0.0139], ["C", 0.9981, 0.8334, 0.0132], ["C", 0.9967, 0.3324, 0.0113], ["Si", 0.1673, 0.666, 0.0554], ["Si", 0.3322, 0.9992, 0.0558], ["Si", 0.1663, 0.1672, 0.0561], ["Si", 0.3323, 0.4991, 0.0558], ["Si", 0.4994, 0.8329, 0.0555], ["Si", 0.4996, 0.3324, 0.056], ["Si", 0.6666, 0.6667, 0.0564], ["Si", 0.8325, 0.0003, 0.0562], ["Si", 0.6662, 0.1663, 0.0557], ["Si", 0.8341, 0.5001, 0.0558], ["Si", 0.9997, 0.8333, 0.0557], ["Si", 0.9991, 0.3332, 0.0548], ["C", 0.1667, 0.5, 0.0698], ["C", 0.3333, 0.8333, 0.0698], ["C", 0.1667, 1.0, 0.0698], ["C", 0.3333, 0.3333, 0.0698], ["C", 0.5, 0.6667, 0.0698], ["C", 0.5, 0.1667, 0.0698], ["C", 0.6667, 0.5, 0.0698], ["C", 0.8333, 0.8333, 0.0698], ["C", 0.6667, 1.0, 0.0698], ["C", 0.8333, 0.3333, 0.0698], ["C", 0.0, 0.6667, 0.0698], ["C", 0.0, 0.1667, 0.0698], ["Si", 0.1667, 0.5, 0.1119], ["Si", 0.3333, 0.8333, 0.1119], ["Si", 0.1667, 1.0, 0.1119], ["Si", 0.3333, 0.3333, 0.1119], ["Si", 0.5, 0.6667, 0.1119], ["Si", 0.5, 0.1667, 0.1119], ["Si", 0.6667, 0.5, 0.1119], ["Si", 0.8333, 0.8333, 0.1119], ["Si", 0.6667, 1.0, 0.1119], ["Si", 0.8333, 0.3333, 0.1119], ["Si", 0.0, 0.6667, 0.1119], ["Si", 0.0, 0.1667, 0.1119], ["C", 0.1667, 0.6667, 0.1259], ["C", 0.3333, 0.0, 0.1259], ["C", 0.1667, 0.1667, 0.1259], ["C", 0.3333, 0.5, 0.1259], ["C", 0.5, 0.8333, 0.1259], ["C", 0.5, 0.3333, 0.1259], ["C", 0.6667, 0.6667, 0.1259], ["C", 0.8333, 0.0, 0.1259], ["C", 0.6667, 0.1667, 0.1259], ["C", 0.8333, 0.5, 0.1259], ["C", 0.0, 0.8333, 0.1259], ["C", 0.0, 0.3333, 0.1259], ["Si", 0.1667, 0.6667, 0.1679], ["Si", 0.3333, 0.0, 0.1679], ["Si", 0.1667, 0.1667, 0.1679], ["Si", 0.3333, 0.5, 0.1679], ["Si", 0.5, 0.8333, 0.1679], ["Si", 0.5, 0.3333, 0.1679], ["Si", 0.6667, 0.6667, 0.1679], ["Si", 0.8333, 0.0, 0.1679], ["Si", 0.6667, 0.1667, 0.1679], ["Si", 0.8333, 0.5, 0.1679], ["Si", 0.0, 0.8333, 0.1679], ["Si", 0.0, 0.3333, 0.1679], ["C", 1.0, 0.5, 0.1817], ["C", 0.1667, 0.8333, 0.1817], ["C", 0.0, 0.0, 0.1817], ["C", 0.1667, 0.3333, 0.1817], ["C", 0.3333, 0.6667, 0.1817], ["C", 0.3333, 0.1667, 0.1817], ["C", 0.5, 0.5, 0.1817], ["C", 0.6667, 0.8333, 0.1817], ["C", 0.5, 1.0, 0.1817], ["C", 0.6667, 0.3333, 0.1817], ["C", 0.8333, 0.6667, 0.1817], ["C", 0.8333, 0.1667, 0.1817], ["Si", 1.0, 0.5, 0.2238], ["Si", 0.1667, 0.8333, 0.2238], ["Si", 0.0, 0.0, 0.2238], ["Si", 0.1667, 0.3333, 0.2238], ["Si", 0.3333, 0.6667, 0.2238], ["Si", 0.3333, 0.1667, 0.2238], ["Si", 0.5, 0.5, 0.2238], ["Si", 0.6667, 0.8333, 0.2238], ["Si", 0.5, 1.0, 0.2238], ["Si", 0.6667, 0.3333, 0.2238], ["Si", 0.8333, 0.6667, 0.2238], ["Si", 0.8333, 0.1667, 0.2238], ["C", 0.1667, 0.6667, 0.2378], ["C", 0.3333, 0.0, 0.2378], ["C", 0.1667, 0.1667, 0.2378], ["C", 0.3333, 0.5, 0.2378], ["C", 0.5, 0.8333, 0.2378], ["C", 0.5, 0.3333, 0.2378], ["C", 0.6667, 0.6667, 0.2378], ["C", 0.8333, 0.0, 0.2378], ["C", 0.6667, 0.1667, 0.2378], ["C", 0.8333, 0.5, 0.2378], ["C", 0.0, 0.8333, 0.2378], ["C", 0.0, 0.3333, 0.2378], ["H", 0.1667, 0.6667, 0.2616], ["H", 0.3333, 0.0, 0.2616], ["H", 0.1667, 0.1667, 0.2616], ["H", 0.3333, 0.5, 0.2616], ["H", 0.5, 0.8333, 0.2616], ["H", 0.5, 0.3333, 0.2616], ["H", 0.6667, 0.6667, 0.2616], ["H", 0.8333, 0.0, 0.2616], ["H", 0.6667, 0.1667, 0.2616], ["H", 0.8333, 0.5, 0.2616], ["H", 0.0, 0.8333, 0.2616], ["H", 0.0, 0.3333, 0.2616], ["O", 0.6342, 0.5581, 0.9129], ["B", 0.6795, 0.1002, 0.659], ["Zr", 0.4642, 0.1282, 0.674], ["B", 0.1222, 0.6839, 0.9478], ["N", 0.4769, 0.5211, 0.795], ["O", 0.5811, 0.297, 0.7002], ["O", 0.9013, 0.378, 0.7555], ["O", 0.1879, 0.6489, 0.8522], ["O", 0.0081, 0.5046, 0.6456], ["O", 0.4472, 0.9143, 0.8768], ["Zr", 0.6683, 0.4981, 0.6805], ["Zr", 0.5293, 0.6485, 0.9363], ["Zr", 0.2587, 0.3053, 0.8224], ["O", 0.31, 0.1585, 0.9645], ["N", 0.9321, 0.9325, 0.7432], ["O", 0.9883, 0.0211, 0.9654], ["O", 0.2448, 0.578, 0.7759], ["O", 0.1456, 0.0621, 0.7974], ["O", 0.6838, 0.836, 0.6454], ["B", 0.8125, 0.3945, 0.837], ["N", 0.6387, 0.972, 0.802], ["O", 0.0077, 0.6544, 0.7721], ["O", 0.9357, 0.4651, 0.8183], ["O", 0.3347, 0.9795, 0.7039], ["O", 0.8188, 0.655, 0.9645], ["Zr", 0.4738, 0.3626, 0.8939], ["O", 0.3572, 0.0575, 0.8356], ["O", 0.0106, 0.1874, 0.9112], ["N", 0.3726, 0.2064, 0.7617], ["N", 0.0206, 0.5334, 0.9585], ["N", 0.5399, 0.0249, 0.6455], ["B", 0.2027, 0.4423, 0.7717], ["O", 0.1449, 0.8283, 0.6455], ["O", 0.5109, 0.5038, 0.9657], ["O", 0.0948, 0.4493, 0.8872], ["Zr", 0.7355, 0.912, 0.7342], ["O", 0.7164, 0.0798, 0.7507], ["N", 0.4381, 0.392, 0.8523], ["Zr", 0.6105, 0.5619, 0.8304], ["O", 0.8355, 0.6652, 0.6446], ["O", 0.7226, 0.1239, 0.8992], ["N", 0.8116, 0.3042, 0.8597], ["O", 0.7048, 0.419, 0.8249], ["O", 0.3571, 0.4913, 0.913], ["O", 0.573, 0.7551, 0.7557], ["Zr", 0.173, 0.4886, 0.9298], ["B", 0.6213, 0.0436, 0.7763], ["B", 0.726, 0.2525, 0.8855], ["O", 0.5886, 0.8048, 0.6943], ["O", 0.9832, 0.9335, 0.9159], ["B", 0.2144, 0.8936, 0.7187], ["O", 0.8214, 0.7132, 0.6989], ["O", 0.8276, 0.9751, 0.6879], ["O", 0.1358, 0.1517, 0.7057], ["O", 0.8604, 0.956, 0.7985], ["O", 0.1549, 0.3214, 0.6464], ["O", 0.659, 0.839, 0.9072], ["Zr", 0.9861, 0.8297, 0.669], ["O", 0.339, 0.1606, 0.6458], ["Zr", 0.2631, 0.8767, 0.8592], ["N", 0.5175, 0.5098, 0.7087], ["Zr", 0.9801, 0.2256, 0.8663], ["Zr", 0.8115, 0.4628, 0.7804], ["N", 0.6565, 0.3145, 0.9036], ["Zr", 0.52, 0.4509, 0.7528], ["O", 0.1785, 0.9145, 0.747], ["N", 0.6335, 0.3293, 0.7553], ["O", 0.3368, 0.813, 0.8036], ["O", 0.0048, 0.0042, 0.6451], ["O", 0.1544, 0.8095, 0.9631], ["N", 0.1719, 0.3083, 0.7719], ["Zr", 0.759, 0.2831, 0.7224], ["B", 0.7737, 0.9913, 0.8143], ["O", 0.6797, 0.3415, 0.9639], ["Zr", 0.8294, 0.9987, 0.9332], ["B", 0.5029, 0.1958, 0.7617], ["Zr", 0.1627, 0.1447, 0.935], ["O", 0.346, 0.6619, 0.646], ["O", 0.4851, 0.0029, 0.9634], ["Zr", 0.9335, 0.7478, 0.74], ["O", 0.5483, 0.7262, 0.8389], ["N", 0.8002, 0.1417, 0.9598], ["B", 0.6997, 0.8737, 0.6744], ["O", 0.1928, 0.6868, 0.9223], ["O", 0.6551, 0.3407, 0.646], ["Zr", 0.482, 0.7376, 0.7951], ["N", 0.5039, 0.0705, 0.7727], ["O", 0.936, 0.6908, 0.9065], ["N", 0.1555, 0.4082, 0.8387], ["O", 0.3034, 0.178, 0.9042], ["Zr", 0.9829, 0.9292, 0.8302], ["O", 0.6733, 0.122, 0.6888], ["O", 0.2429, 0.5622, 0.7034], ["Zr", 0.4191, 0.5976, 0.6823], ["Zr", 0.7934, 0.5282, 0.9305], ["Zr", 0.6181, 0.8989, 0.8671], ["Zr", 0.1267, 0.6431, 0.8056], ["Zr", 0.0525, 0.5241, 0.6878], ["O", 0.8168, 0.7314, 0.8377], ["Zr", 0.0186, 0.1791, 0.6765], ["O", 0.8555, 0.4902, 0.7028], ["O", 0.9628, 0.3117, 0.698], ["O", 0.0938, 0.7732, 0.7044], ["Zr", 0.3045, 0.9986, 0.7941], ["O", 0.1165, 0.8219, 0.8201], ["O", 0.3512, 0.6449, 0.9621], ["B", 0.0012, 0.8343, 0.8998], ["O", 0.676, 0.8295, 0.964], ["O", 0.092, 0.8867, 0.8755], ["N", 0.8146, 0.0285, 0.8461], ["O", 0.1034, 0.1424, 0.8492], ["B", 0.1536, 0.509, 0.8595], ["O", 0.7454, 0.6027, 0.7614], ["O", 0.1669, 0.3282, 0.9616], ["Zr", 0.6362, 0.1601, 0.9396], ["O", 0.5148, 0.5146, 0.6479], ["O", 0.816, 0.1547, 0.6449], ["Zr", 0.1478, 0.1209, 0.7514]]}, "definitions": "The barrier for holes is the channel's valence edge less the insulator's, and that for electrons is the insulator's conduction edge less the channel's. By our own rule, the glass's valence edge passes over one filled level for every 20 anions, which in oxides usually puts it 0.2 to 0.7 eV under the highest, and with nitrogen can put it further. Its conduction edge passes over up to as many empty levels that are spread over fewer than ten atoms.", "run_times": ["r²SCAN and HSE06 on the channel's crystal (8 atoms): 8 s on 16 vCPUs (Intel Xeon).", "melt, quench and vibrations of the glass with PET-MAD, 6 runs (107 atoms): 848 to 1,834 s each on 4 vCPUs (AMD EPYC, Intel Xeon).", "r²SCAN relaxation of the glass in the DFT code, 6 runs (107 atoms): 286 to 743 s each on 16 vCPUs (Intel Xeon).", "levels of the glass in the DFT code, once with HSE06 and twice with dielectric-dependent PBE0, 6 runs (107 atoms): 267 to 460 s each on 16 vCPUs (Intel Xeon).", "melt and quench of the insulator on the channel with PET-MAD, 10 runs (286 atoms): 586 to 2,228 s each on 16 vCPUs (AMD EPYC, Intel Xeon).", "r²SCAN relaxation of the stack in the DFT code, 10 runs (382 atoms): 258 to 573 s each on 16 vCPUs (Intel Xeon)."]}